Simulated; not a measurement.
{"formula": "C2H2Cs2N10", "space_group": "P2_12_12_1", "property": "Bader charges", "method": {"name": "r²SCAN+rVV10, with Bader's analysis of the density", "program": "our DFT code", "known_error": "In our tests on over 100 crystals, our DFT code's and VASP's mean charges of an element differed by 0.01 e in the median, and by about 0.3 e at most, in perchlorates, where our DFT code's match a calculation with all the electrons."}, "notes": ["Sites are numbered by element in the order of the structure's list, and are given only where an element's atoms differ by 0.05 e or more.", "A Bader charge is not an oxidation state: in a salt it's usually smaller, and in an alloy it also counts how the atoms share the space.", "Our own script averages the atoms' charges, and gives any maximum of the density on a bond between two like atoms of a non-metal or metalloid to those atoms.", "The remaining notes are on the crystal's structure and ground state.", "The gap in r²SCAN+rVV10 is typically 20 to 30% too narrow, by our tests."], "values": {"mean_charges_e": {"Cs": 0.89, "C": 1.48, "N": -0.57, "H": 0.46}, "charges_of_unlike_sites_e": {"N1": -0.85, "N2": -0.19, "N3": -0.85, "N4": -0.8, "N5": -0.22, "N6": -0.77, "N7": -0.21, "N8": -0.79, "N9": -0.19, "N10": -0.8}, "mean_basin_volumes_Å3": {"Cs": 35.7, "C": 5.5, "N": 13.6, "H": 2.9}}, "structure": {"cell": {"a": 5.99, "b": 8.557, "c": 17.68}, "sites": [["Cs", "4a", 0.093, 0.0759, 0.4633], ["Cs", "4a", 0.1029, 0.7235, 0.6648], ["C", "4a", 0.0626, 0.5692, 0.3883], ["C", "4a", 0.2258, 0.8073, 0.1792], ["N", "4a", 0.0072, 0.5275, 0.315], ["N", "4a", 0.0169, 0.3604, 0.6635], ["N", "4a", 0.0195, 0.8673, 0.1985], ["N", "4a", 0.0519, 0.4739, 0.448], ["N", "4a", 0.0645, 0.7226, 0.8513], ["N", "4a", 0.0945, 0.1112, 0.658], ["N", "4a", 0.1058, 0.5678, 0.5069], ["N", "4a", 0.1186, 0.7157, 0.4073], ["N", "4a", 0.1456, 0.7089, 0.4829], ["N", "4a", 0.2334, 0.3469, 0.6832], ["H", "4a", 0.1136, 0.3051, 0.3222], ["H", "4a", 0.1023, 0.5766, 0.2732]], "relaxed_in": "r²SCAN+rVV10", "starting_structure": "a measured one from the Crystallography Open Database"}, "ground_state": {"method": "r²SCAN+rVV10", "program": "our DFT code", "energy_above_hull_meV_per_atom": 172, "magnetic_order": "none"}, "run_times": {"this_property": ["Our DFT code, r²SCAN+rVV10 single point with Bader charges (64 atoms, 60 k-points): 66 s on 16 vCPUs (AMD EPYC)."]}}